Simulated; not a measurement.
{"formula": "Co9Se8", "space_group": "Fm-3m", "property": "plasma frequency and Fermi velocity", "method": {"name": "r²SCAN", "program": "The DFT code and BoltzTraP2 26.3.1", "known_error": "In our tests on 28 metals, its plasma frequencies missed the measured ones by 13% in the median and were mostly too high, most of all in the magnets Fe and FeSn, at 1.7 and 2.6 times the measured."}, "notes": ["BoltzTraP2 interpolated the bands from 308 irreducible k-points. The sums over the Fermi surface are at 300 K, without spin–orbit coupling, averaged over magnetic domains. The plasma frequency is Drude's, unscreened. All electrons are taken to have one mean free path λ, which isn't calculated. Correlations that make electrons heavier are left out.", "These are the figures of the magnetic order that is given, and can change much with that order.", "The remaining notes are on the crystal's structure and ground state.", "r²SCAN can give a metal moments that are too large, or that the real one lacks, and can choose the wrong order.", "r²SCAN puts the magnetic metals Cr, Fe and Co too low in energy beside many of their compounds, so this crystal's energy above the hull may be too high."], "caution": "The crystal's structure or ground state is in some doubt; see the notes after the results.", "values": {"plasma_frequency_eV": 1.5, "rms_fermi_velocity_1e5_m_per_s": 1.67, "resistivity_times_mean_free_path_1e-16_ohm_m2": 39.9, "spin_polarisation_of_current_percent": 6}, "structure": {"cell": {"a": 10.42}, "sites": [["Co", "4a", 0, 0, 0], ["Co", "32f", 0.378, 0.378, 0.378], ["Se", "8c", 0.25, 0.25, 0.25], ["Se", "24e", 0.2358, 0, 0]], "relaxed_in": "r²SCAN", "starting_structure": "a calculated one from the Materials Project"}, "ground_state": {"method": "r²SCAN", "program": "dft", "energy_above_hull_meV_per_atom": 88, "magnetic_order": "ferrimagnetic", "kind_of_order_is_decided_in_this_method": false}, "notes_on_the_results": {"notes": ["The mean plasma frequency is 1.09 eV for the majority spin and 1.03 eV for the minority spin, which add in squares. In these sums the two spins have 0.31 and 0.21 states per eV and atom, with root-mean-square velocities of 1.57 and 1.81 × 10⁵ m/s. With one relaxation time, the current's spin polarisation is 6%, in favour of the majority spin.", "The remaining notes are on the crystal's structure and ground state.", "The magnetic order is undecided, since the lowest states are too close to rank with confidence.", "In its magnetic order, a distortion strains the crystal by up to 0.5% and shifts atoms by up to 0.02 Å, which is averaged out in the structure that is given."]}, "run_times": {"this_property": ["r²SCAN single point with band energies, 5 runs (17 atoms, 300 k-points, spin-polarised): from 60 s (bands at 58 k-points) to 1.8 min (bands at 320 k-points) on 16 vCPUs (AMD EPYC), summing to 6.9 min.", "BoltzTraP2, band interpolation and Boltzmann transport, 3 runs (17 atoms): from 5 s (13 bands, 58 irreducible k-points) to 6 s (14 bands, 308 irreducible k-points) on 4 vCPUs (AMD EPYC), summing to 16 s.", "Together these used 1.9 vCPU-hours."]}}